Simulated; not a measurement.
{"formula": "CuSnGeTe3", "space_group": "P2_1/m", "property": "band gap", "method": {"name": "HSE06, without phonons or spin–orbit coupling, but for the values that name the coupling", "program": "dft", "known_error": "In our tests HSE06 closed several narrow gaps, of up to 0.3 eV, and an optical one of 0.75 eV. A zero can also be false where the real crystal has a lower symmetry."}, "notes": ["The calculation keeps the crystal's symmetry, so it could miss a gap that needs orbitals or charges to order, or atoms to pair."], "structure": {"cell": {"a": 8.607, "b": 4.212, "c": 9.222, "beta": 103.43}, "sites": [["Cu", "2e", 0.0736, 0.25, 0.0314], ["Sn", "2e", 0.174, 0.25, 0.6909], ["Ge", "2e", 0.6586, 0.25, 0.6443], ["Te", "2e", 0.1075, 0.25, 0.3581], ["Te", "2e", 0.5659, 0.25, 0.3192], ["Te", "2e", 0.758, 0.25, 0.9677]], "relaxed_in": "r²SCAN+rVV10", "starting_structure": "a calculated one from the Alexandria database"}, "values": {"band_gap_eV": 0.0, "band_gap_with_spin_orbit_eV": 0.0}, "ground_state": {"method": "r²SCAN+rVV10", "program": "dft", "energy_above_hull_meV_per_atom": 79, "band_gap_eV": 0.0, "band_gap_with_spin_orbit_eV": 0.0, "magnetic_order": "none"}, "notes_on_the_results": {"notes": ["When HSE06 is made self-consistent with spin–orbit coupling, there is still no gap."]}, "run_times": {"this_property": ["HSE06 single point with band energies (12 atoms, 48 k-points, bands at 13 k-points): 1.7 min on 16 vCPUs (Intel Xeon).", "HSE06 single point (12 atoms, 48 k-points): 38 s on 16 vCPUs (Intel Xeon).", "r²SCAN+SOC single point with band energies (12 atoms, 80 k-points, with a search for the band edges over many further k-points): 2.1 min on 16 vCPUs (Intel Xeon).", "HSE06+SOC single point with band energies (12 atoms, 48 k-points, bands at 4 k-points): 14 min on 16 vCPUs (Intel Xeon).", "r²SCAN single point (12 atoms, 30 k-points): 15 s on 4 vCPUs (Intel Xeon).", "r²SCAN single point (12 atoms, 294 k-points): 25 s on 16 vCPUs (Intel Xeon).", "r²SCAN single point with band energies (12 atoms, 150 k-points, bands at 210 k-points): 45 s on 16 vCPUs (Intel Xeon).", "Together these used 5.3 vCPU-hours."]}}